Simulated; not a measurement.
{"formula": "NaSrYCl6", "space_group": "P-31c", "property": "refractive index and optical absorption", "method": {"name": "r²SCAN+rVV10 by independent particles, moved to HSE06's gap, without excitons, local fields, phonons or spin–orbit coupling", "program": "dft", "known_error": "In our tests on 54 crystals with direct gaps over 1.2 eV, it missed the refractive index measured below the gap by 3% on average, while Abbe numbers were about a quarter too high, and absorption near the edge was often only half the measured."}, "notes": ["The onsets rest on HSE06's gap, which is too narrow in such halides, and leave out excitons, which lower a real edge and so take back part of that error. In our tests on five, that gap lay from 1.5 eV under the measured edge of absorption to 0.3 above it.", "The remaining notes are on the crystal's structure and ground state.", "The gap of a halide in r²SCAN+rVV10 is typically 25 to 35% too narrow, by our tests."], "structure": {"cell": {"a": 7.099, "c": 11.734}, "sites": [["Na", "2b", 0, 0, 0], ["Sr", "2c", "1/3", "2/3", 0.25], ["Y", "2d", "2/3", "1/3", 0.25], ["Cl", "12i", 0.0263, 0.3561, 0.6245]], "relaxed_in": "r²SCAN+rVV10", "starting_structure": "a calculated one from the Alexandria database"}, "values": {"refractive_index_at_long_wavelengths": 1.67, "electronic_permittivity": 2.79, "refractive_index_at_589_nm": 1.69, "refractive_index_at_589_nm_by_polarisation": {"across c": 1.7, "along c": 1.68}, "birefringence_at_long_wavelengths": 0.025, "birefringence_at_589_nm": 0.026, "abbe_number": 43, "onset_of_direct_absorption_at_1_per_μm_eV": 6.52, "onset_above_band_gap_eV": 0.26, "onset_of_direct_absorption_at_10_per_μm_eV": 6.64, "direct_absorption_at_589_nm_per_μm": 0, "efficiency_of_an_ideal_solar_cell_0.5_μm_thick_by_direct_absorption_percent": 0.0}, "ground_state": {"method": "r²SCAN+rVV10", "program": "dft", "energy_above_hull_meV_per_atom": 37, "magnetic_order": "none"}, "notes_on_the_results": {"notes": ["Every transition is moved up by 0.93 eV, which makes the least direct gap 6.39 eV, as in HSE06. The band gap in HSE06 is 6.26 eV, and without phonons nothing is absorbed between the two.", "The transition across r²SCAN+rVV10's least direct gap, at M, is forbidden or nearly so: its Kane energy 2|p|²/m is under 0.01 eV. The first transition at that point whose mean Kane energy is 1 eV or more lies 0.70 eV higher.", "The polarisations' onsets lie close together: their spread, from where one reaches 1 per μm to where all do, is 0.01 eV.", "Up to 13 eV, the mean ε₂, smoothed by 0.1 eV, has peaks of 4.5 at 7.3 eV and 4.4 at 9.5 eV."]}, "run_times": {"this_property": ["HSE06 single point with band energies (18 atoms, 12 k-points, bands at 4 k-points): 25 s on 16 vCPUs (Intel Xeon).", "r²SCAN+rVV10 single point with independent-particle optics (18 atoms, 48 k-points, 183 bands, k·p interpolation between the k-points): 1.7 min on 4 vCPUs (Intel Xeon).", "r²SCAN+rVV10 single point with independent-particle optics (18 atoms, 48 k-points, 1 k-point for the optics, 71 empty bands): 42 s on 4 vCPUs (Intel Xeon).", "Together these used 16 vCPU-minutes."]}}